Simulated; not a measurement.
{"formula": "Co8Al", "space_group": "I4/mmm", "property": "Bader charges", "method": {"name": "r²SCAN, with Bader's analysis of the density", "program": "our DFT code", "known_error": "In our tests on over 100 crystals, our DFT code's and VASP's mean charges of an element differed by 0.01 e in the median, and by about 0.3 e at most, in perchlorates, where our DFT code's match a calculation with all the electrons."}, "notes": ["Sites are numbered by element in the order of the structure's list, and are given only where an element's atoms differ by 0.05 e or more.", "A Bader charge is not an oxidation state: in a salt it's usually smaller, and in an alloy it also counts how the atoms share the space.", "Our own script averages the atoms' charges, and gives any maximum of the density on a bond between two like atoms of a non-metal or metalloid to those atoms.", "Electrons between the atoms, as in an electride, count as an atom's unless the density has a maximum there.", "The remaining notes are on the crystal's structure and ground state.", "r²SCAN puts the magnetic metals Cr, Fe and Co too low in energy beside many of their compounds, so one that has been made can seem unstable, most of all where that element is among its competing phases.", "r²SCAN can give a metal moments that are too large, or that the real one lacks, and can choose the wrong order."], "values": {"mean_charges_e": {"Co": -0.23, "Al": 1.86}, "charges_of_unlike_sites_e": {"Co1": -0.31, "Co2": -0.16}, "mean_basin_volumes_Å3": {"Co": 11.8, "Al": 5.7}}, "structure": {"cell": {"a": 7.509, "c": 3.536}, "sites": [["Co", "8h", 0.3285, 0.3285, 0], ["Co", "8i", 0.3389, 0, 0], ["Al", "2a", 0, 0, 0]], "relaxed_in": "r²SCAN", "starting_structure": "a calculated one from the Alexandria database"}, "ground_state": {"method": "r²SCAN", "program": "our DFT code", "energy_above_hull_meV_per_atom": 50, "magnetic_order": "ferromagnetic"}, "run_times": {"this_property": ["Our DFT code, r²SCAN single point with Bader charges (9 atoms, 1,029 k-points, spin-polarised): 1.7 min on 4 vCPUs (AMD EPYC)."]}}